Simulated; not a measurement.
{"formula": "Ba2FeWO6", "space_group": "R-3m", "property": "relaxed structure and formation energy", "method": {"name": "r²SCAN+U (U = 2.5 eV on Fe and 3 eV on W)", "program": "dft", "known_error": "On oxides and halides with a U in our tests, it missed measured formation enthalpies by 0.03 eV per atom and volumes by 1% on average. Its competing phases and elements may have used any of our builds. Put on one zero, their energies agreed within 0.13 meV per atom in nine of ten, but about one magnetic run in fifty ended in another state."}, "notes": ["A learned potential took the relaxation's first steps, and DFT finished it. No distortion of lower symmetry was looked for, except any that an order of spins or orbitals brings, so the crystal may be unstable against one.", "The values with spin–orbit coupling rest on a further run, with no atom moved and the spins started along c. All the others leave it out.", "The hull is built from a list of measured and predicted phases of these elements, in the same method. Most of those were relaxed by a learned potential and then loosely by DFT, which in a few left the potential's cell as it was.", "The energies of the metals with a U, and of O₂, F₂ and Cl₂, each have a shift that is fitted to measured formation enthalpies.", "A label such as Ba1 counts that element's sites, in the structure's order.", "The formation energy is relative to bcc Ba, Fe's fitted energy, W's fitted energy and O₂'s fitted energy.", "Its gap is called direct or indirect in the zone of the magnetic cell, which is twice as large as the crystal's primitive cell and folds its bands.", "The formation energy isn't corrected for spin–orbit coupling.", "In our tests on oxides, the gap in r²SCAN with a U missed measured ones by 0.5 eV on average, and was about as often too wide as too narrow.", "r²SCAN+U can choose the wrong magnetic order, or give one to a crystal that really has none."], "caution": "Some of these results are doubtful; see the notes after them.", "values": {"formation_energy_eV_per_atom": -2.639, "energy_above_hull_meV_per_atom": 41, "band_gap_eV": 1.91, "gap_is_direct": false, "least_direct_gap_eV": 1.97, "density_g_per_cm3": 7.24, "volume_Å3_per_atom": 14.01, "magnetic_order": "antiferromagnetic", "kind_of_order_is_decided_in_this_method": true, "net_moment_μB_per_formula_unit": 0.0, "band_gap_with_spin_orbit_eV": 1.84, "dimensions_of_bonding": 3, "is_polar": false, "nearest_neighbours_Å": {"W–O": 1.92, "Fe–O": 2.05, "Ba–O": 2.82}, "neighbours": {"Ba1": "12 O (3 at 2.85, 6 at 2.93 and 3 at 2.99 Å) [BaO₁₂ anticuboctahedron]", "Ba2": "12 O (3 at 2.82, 6 at 2.95 and 3 at 3.10 Å) [BaO₁₂ cuboctahedron]", "Fe": "6 O (3 at 2.05 and 3 at 2.19 Å) [FeO₆ octahedron, angles 77 to 100°]", "W1 and W2": "6 O at 1.92 to 1.94 Å [WO₆ octahedron]", "O1 and O2": "1 W at 1.92 to 1.94 Å, 1 Fe at 2.05 to 2.19 Å (W–O–Fe 79 to 173°) and 4 Ba at 2.82 to 3.10 Å"}, "shortest_distances_of_other_pairs_Å": {"Fe–W": 2.65, "Ba–Fe": 3.44, "Ba–W": 3.55}, "lowest_mixture_of_other_formulas": [{"formula": "Ba5Fe3W2O15", "space_group": "P4/m", "share_of_atoms": 0.625, "formation_energy_eV_per_atom": -2.617, "structure_is_from": "the Materials Project"}, {"formula": "Ba3W2O9", "space_group": "R-3c", "share_of_atoms": 0.35, "formation_energy_eV_per_atom": -2.877, "structure_is_from": "the Materials Project"}, {"formula": "Fe", "share_of_atoms": 0.025}], "energy_above_that_mixture_meV_per_atom": 3}, "measured": ["Measured on Ba2FeWO6 (I4/mmm): volume 13.38 Å³/atom (diffraction)."], "structure": {"cell": {"a": 5.86, "c": 28.261}, "sites": [["Ba", "6c", 0, 0, 0.1287], ["Ba", "6c", 0, 0, 0.283], ["Fe", "6c", 0, 0, 0.4063], ["W", "3a", 0, 0, 0], ["W", "3b", 0, 0, 0.5], ["O", "18h", 0.1555, 0.8445, 0.0389], ["O", "18h", 0.1554, 0.8446, 0.4602]], "relaxed_in": "r²SCAN+U (U = 2.5 eV on Fe and 3 eV on W)", "before_relaxation": {"source": "a calculated one from the Alexandria database", "space_group": "R-3m", "cell": {"a": 5.948, "c": 28.783}, "sites": [["Ba", "6c", 0, 0, 0.1286], ["Ba", "6c", 0, 0, 0.2823], ["Fe", "6c", 0, 0, 0.4055], ["W", "3a", 0, 0, 0], ["W", "3b", 0, 0, 0.5], ["O", "18h", 0.1554, 0.8446, 0.0391], ["O", "18h", 0.1552, 0.8448, 0.4601]]}}, "notes_on_the_results": {"notes": ["Through its 12 O, Ba1 shares faces with 7 Ba, 3 Fe and 4 W, and corners with 9 Ba and 3 Fe. Through its 12 O, Ba2 shares faces with 7 Ba, 4 Fe and 3 W, and corners with 9 Ba and 3 W. Through its 6 O, Fe shares faces with 7 Ba and 1 W, and corners with 3 Ba and 3 W. Through its 6 O, W1 shares faces with 8 Ba, and corners with 6 Fe. Through its 6 O, W2 shares faces with 6 Ba and 2 Fe, and corners with 6 Ba.", "The crystal lies 41 meV per atom above another structure of this formula, one from the Materials Project in space group C2/c. That structure has a formation energy of −2.680 eV per atom and 13.6 Å³ per atom, and is listed with 20 atoms in its primitive cell. On its own mesh of k-points, that structure's gap is 1.8 eV in r²SCAN+U (a full calculation may find another magnetic order, and a gap that differs by about 1 eV).", "The lowest calculated mixture of competing phases rests on the fitted energy of Fe, with which that metal's compounds are usually off by 0.1 eV for each of its atoms, and seldom by over 0.3. Alloys and other metal-rich compounds of Fe are left out in r²SCAN+U, and one of them might lower the mixture.", "Occupations of the d shells' natural orbitals, out of 1 for each spin, with U = 2.5 eV on Fe and 3 eV on W: Fe, majority 1.00 × 2, 0.99 × 2, 0.98 and minority 0.90, 0.13 × 2, 0.05 × 2; W1, 0.39 × 2, 0.36, 0.34 × 2 in both spins; W2, 0.40 × 2, 0.38, 0.35 × 2 in both spins.", "The electrons with a U may settle in several states, and this is the lowest that a search found in this cell."]}, "run_times": {"relaxation_and_ground_state": ["The learned potential PET-OMat, first guess at the structure, which DFT may not use (20 atoms): 7 s on 4 vCPUs (AMD EPYC).", "r²SCAN+U single point, 8 runs: from 8 s (20 atoms, 32 k-points, light settings) to 24 s (40 atoms, 16 k-points, spin-polarised, light settings) on 4 vCPUs (AMD EPYC), summing to 2.2 min.", "r²SCAN+U single point, 9 runs (spin-polarised): from 12 s (40 atoms, 12 k-points, light settings) to 54 s (40 atoms, 100 k-points) on 16 vCPUs (AMD EPYC), summing to 2.8 min.", "r²SCAN+U search for the lowest filling of the orbitals, 2 runs (spin-polarised, light settings): 54 s (40 atoms, 9 k-points) and 1.7 min (20 atoms, 16 k-points) on 4 vCPUs (AMD EPYC).", "r²SCAN+U relaxation (20 atoms, 32 k-points, spin-polarised, 7 steps): 14 s on 16 vCPUs (AMD EPYC).", "r²SCAN+U single point with band energies, 4 runs (40 atoms, spin-polarised): from 24 s (12 k-points, bands at 14 k-points) to 96 s (100 k-points, bands at 52 k-points) on 16 vCPUs (AMD EPYC), summing to 4.5 min.", "r²SCAN+U+SOC single point with band energies (40 atoms, 12 k-points, bands at 14 k-points): 70 s on 16 vCPUs (AMD EPYC).", "Together these used 2.6 vCPU-hours."]}}